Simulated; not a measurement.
{"formula": "LiYbW2O8", "space_group": "P2/c", "property": "relaxed structure and ground state", "method": {"name": "PBE+U (U = 6.2 eV on W)", "program": "dft", "in_general": "The crystal is relaxed with density functional theory in a plane-wave PAW code, using PBE+U, with spin. That is PBE, a GGA functional, with Dudarev's U of 2.4 eV on V, 2.8 eV on Cr, 3.9 eV on Mn, 3.5 eV on Fe, 3.32 eV on Co, 6.2 eV on Ni, 4.38 eV on Mo and 6.2 eV on W. DFT starts from a learned potential's guess (PET-MAD or PET-OMat) where that lies near the starting structure, and from the starting structure too where the guess goes far. A few collinear magnetic orders are tried wherever a moment survives, and the relaxation keeps the starting symmetry unless such an order, or an order of the orbitals, lowers it. All this is at 0 K, for perfectly ordered crystals, without zero-point energy, spin–orbit coupling or long-range dispersion forces. Each U acts on the metal's d orbitals, made orthogonal to its neighbours' orbitals. The values are those that Wang et al. use (2021, Sci. Rep. 11, 15496), but we refitted V's, Cr's and Fe's to measured enthalpies, since theirs act on other orbitals and are too strong on these. With a U the d electrons can settle in several states, so the DFT code searches for the lowest within the cell. Where its orbitals have less symmetry than the crystal, the atoms are free to follow.", "caveats": ["PBE binds trivalent Yb too weakly, by about 1 eV for each Yb atom beyond its usual error, in our tests against measurement. It also puts Yb's filled 4f levels too high, which narrows the gap of a compound of divalent Yb or closes it.", "The reference energies of O₂, F₂, Cl₂ and each metal with a U, and most values of U, were fitted to measured formation enthalpies, which may have included this crystal's."]}, "notes": ["PBE binds trivalent Yb too weakly, by about 1 eV for each Yb atom beyond its usual error, in our tests against measurement. It also puts Yb's filled 4f levels too high, which narrows the gap of a compound of divalent Yb or closes it."], "values": {"volume_Å3_per_atom": 12.46, "density_g_per_cm3": 7.5, "formation_energy_eV_per_atom": -2.517, "band_gap_eV": 0.0, "magnetic_order": "ferromagnetic", "net_spin_moment_μB_per_formula_unit": 1.0, "largest_atomic_spin_moment_μB": 0.82}, "structure": {"cell": {"a": 5.013, "b": 5.988, "c": 10.978, "beta": 114.84}, "sites": [["Li", "2e", 0, 0.2431, 0.25], ["Yb", "2f", 0.5, 0.8262, 0.25], ["W", "4g", 0.2649, 0.3247, 0.0146], ["O", "4g", 0.1572, 0.3934, 0.5974], ["O", "4g", 0.2283, 0.133, 0.1326], ["O", "4g", 0.2823, 0.1409, 0.8875], ["O", "4g", 0.3439, 0.4067, 0.3902]], "relaxed_in": "PBE+U (U = 6.2 eV on W)", "starting_structure": "a calculated one from the Materials Project", "before_relaxation": {"space_group": "P2/c", "cell": {"a": 5.073, "b": 6.027, "c": 11.146, "beta": 114.66}, "sites": [["Li", "2e", 0, 0.2273, 0.25], ["Yb", "2f", 0.5, 0.8395, 0.25], ["W", "4g", 0.2564, 0.3289, 0.0113], ["O", "4g", 0.1605, 0.3855, 0.5946], ["O", "4g", 0.2283, 0.1484, 0.1357], ["O", "4g", 0.2799, 0.1316, 0.8921], ["O", "4g", 0.3359, 0.4095, 0.3931]]}}, "notes_on_the_results": {"notes": ["Relaxed LiYbW₂O₈: space group P2/c, 24 atoms in the primitive cell, 12.46 Å³ per atom, 7.50 g/cm³", "Neighbours: Li has 6 O (2 at 2.02, 2 at 2.16 and 2 at 2.79 Å) [2 more O at 3.05 Å]. Yb has 6 O (2 at 2.21, 2 at 2.25 and 2 at 2.33 Å) [YbO₆ octahedron, angles 76 to 109°]. W has 6 O at 1.80 to 2.25 Å [WO₆ octahedron, uneven bonds, angles 73 to 103°]. O1 has 2 W at 1.99 and 2.09 Å and 1 Yb at 2.25 Å. O2 has 1 W at 1.80 Å, 1 Li at 2.16 Å and 1 Yb at 2.33 Å. O3 has 1 W at 1.81 Å, 1 Yb at 2.21 Å and 1 Li at 2.79 Å. O4 has 2 W at 1.86 and 2.25 Å and 1 Li at 2.02 Å. The shortest W–W distance is 3.27 Å, Li–W 3.40 Å, Li–Yb 3.54 Å and Yb–W 3.68 Å.", "DFT ends in this structure both from the starting structure and from a learned potential's guess.", "Formation energy: −2.517 eV per atom, from bcc Li (space group Im-3m), fcc Yb (space group Fm-3m), W's fitted energy and O₂'s fitted energy.", "Magnetism: ferromagnetic, with a net moment of 1.00 μB per formula unit (μ₀M = 0.078 T). The moments within atomic spheres, whose radii are about 0.4 of each atom's shortest bond and so grow with it, are Yb 0.82, O3 0.04 μB.", "This is the lowest state found from 13 collinear starts. On the structure relaxed from parallel spins, rougher runs with fewer k-points give the states these energies in meV per Yb, by the share of Yb–Yb pairs that are opposed: parallel, 0; all at 5.01 Å, all at 5.87 Å and all at 5.99 Å, +1.0; none at 5.01 Å, half at 5.87 Å and none at 5.99 Å, +2.0; none at 5.01 Å, all at 5.87 Å and all at 5.99 Å, +4.0. With the full k-points, and relaxed only where that promised a gain, the best other state lies 12.6 meV per Yb higher. The list leaves out further states, from +6.9 up.", "Occupations of the d shells' natural orbitals, out of 1 for each spin, with U = 6.2 eV on W: W, 0.39 × 2, 0.35, 0.34, 0.32 in both spins.", "Band gap (PBE+U): none, or under 0.05 eV. Its Fermi level lies about 0.1 eV below a gap of about 3.4 eV, with 2 holes between them for every 24 atoms. The density of states at the Fermi level, averaged over about 0.1 eV, is 0.75 per eV per atom. Its spin polarisation is 100%, in favour of the minority spin. It is a half-metal: the majority spin has a gap of 3.81 eV, with the Fermi level 0.33 eV above the gap's lower edge."]}, "run_times": {"this_calculation": ["The learned potential PET-MAD, first guess at the structure, which DFT may not use (24 atoms): 14 s on 4 vCPUs (Intel Xeon).", "PBE+U single point, 3 runs (24 atoms): from 20 s (72 k-points, light settings) to 2.5 min (36 k-points, spin-polarised) on 4 vCPUs, summing to 5.3 min.", "PBE+U single point, 18 runs (spin-polarised): from 14 s (24 atoms, 72 k-points, light settings) to 10 min (48 atoms, 36 k-points, light settings) on 16 vCPUs, summing to 35 min.", "PBE+U relaxation, 2 runs (24 atoms, spin-polarised, 8 steps): 64 s (48 k-points) and 2.8 min (120 k-points) on 16 vCPUs (AMD EPYC).", "PBE+U single point with band energies, 3 runs (24 atoms, 360 k-points, spin-polarised): from 94 s (bands at 41 k-points) to 1.8 min (bands at 10 k-points) on 16 vCPUs, summing to 5.2 min.", "Together these used 12 vCPU-hours."]}}